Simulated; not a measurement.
{"formula": "Zn2Ti3O8", "space_group": "C2/m", "property": "Seebeck coefficient against doping and temperature", "of": {"carriers": "electrons"}, "method": {"name": "Boltzmann equation at a constant relaxation time, on HSE06's bands with spin–orbit coupling, as our own script fitted them to its levels and r²SCAN's", "program": "The DFT code and BoltzTraP2 26.3.1", "known_error": "In our only tests with gaps over 1 eV in r²SCAN, on three oxides and TiCoSb, whose gaps reach 2.2 eV, it fell short of all 14 measured coefficients, typically by a third."}, "notes": ["BoltzTraP2 interpolated the bands from 255 k-points that symmetry leaves distinct, and misses further points near the edges by about 1 meV.", "Each mass is that of one parabolic band with as many electrons and the same conductivity or Seebeck coefficient.", "The values without an axis are for grains of all orientations side by side. In so low a symmetry the axes are the conductivity's principal ones, which are found anew at each doping and temperature.", "While one sign of carrier conducts, the coefficient depends on how the relaxation time changes with energy, and not on its length. The second set of values has scattering in proportion to the density of states, which in doped crystals missed measurements by more, nearly always falling short, and sometimes had the wrong sign.", "Doping only moves the Fermi level in the static crystal's bands, which is crude at 10²¹ per cm³. Phonon drag and polarons are left out, and whether the crystal can be so doped or so heated isn't calculated.", "The remaining notes are on the crystal's structure and ground state.", "The gap in r²SCAN is typically 20 to 30% too narrow, by our tests."], "caution": "Some of these results are doubtful; see the notes after them.", "structure": {"cell": {"a": 10.193, "b": 5.997, "c": 5.074, "beta": 111.5}, "sites": [["Zn", "4i", 0.3157, 0, 0.846], ["Ti", "2a", 0, 0, 0], ["Ti", "4h", 0, 0.2661, 0.5], ["O", "4i", 0.1112, 0, 0.7495], ["O", "4i", 0.3898, 0, 0.2744], ["O", "8j", 0.1062, 0.2319, 0.2573]], "relaxed_in": "r²SCAN", "starting_structure": "a calculated one from the Alexandria database"}, "values": {"net_doping_per_cm3": [1e+18, 1e+19, 1e+20, 1e+21], "seebeck_coefficient_microvolt_per_K": {"300 K": [-560, -363, -179, -59], "600 K": [-663, -465, -272, -115], "900 K": [-729, -531, -336, -162]}, "seebeck_coefficient_with_scattering_by_density_of_states_microvolt_per_K": {"300 K": [-499, -304, -126, -12], "600 K": [-591, -393, -201, -43], "900 K": [-648, -450, -255, -79]}, "seebeck_coefficient_by_axis_microvolt_per_K": {"best conducting": {"300 K": [-566, -370, -186, -69], "600 K": [-677, -479, -286, -130], "900 K": [-745, -547, -352, -176]}, "second": {"300 K": [-554, -358, -173, -48], "600 K": [-646, -448, -254, -88], "900 K": [-700, -502, -306, -126]}, "third": {"300 K": [-549, -352, -168, -38], "600 K": [-642, -444, -251, -98], "900 K": [-723, -525, -332, -178]}}, "conductivity_over_relaxation_time_1e18_per_ohm_m_s": {"300 K": [0.019, 0.19, 1.8, 14], "600 K": [0.016, 0.16, 1.6, 13], "900 K": [0.013, 0.13, 1.3, 11]}, "conductivity_over_relaxation_time_by_axis_1e18_per_ohm_m_s": {"best conducting": {"300 K": [0.029, 0.29, 2.8, 26], "600 K": [0.027, 0.27, 2.6, 24], "900 K": [0.024, 0.24, 2.4, 22]}, "second": {"300 K": [0.021, 0.21, 2.0, 14], "600 K": [0.016, 0.16, 1.6, 11], "900 K": [0.012, 0.12, 1.2, 9.0]}, "third": {"300 K": [0.0066, 0.065, 0.61, 3.8], "600 K": [0.005, 0.05, 0.48, 3.2], "900 K": [0.0039, 0.039, 0.37, 3.0]}}, "fermi_level_above_the_conduction_band_bottom_eV": {"300 K": [-0.1, -0.04, 0.03, 0.18], "600 K": [-0.27, -0.15, -0.02, 0.15], "900 K": [-0.46, -0.28, -0.1, 0.12]}, "conductivity_mass_in_electron_masses": {"300 K": [1.5, 1.5, 1.6, 2.0], "600 K": [1.8, 1.8, 1.8, 2.2], "900 K": [2.1, 2.1, 2.2, 2.5]}, "seebeck_mass_in_electron_masses": {"300 K": [1.7, 1.7, 1.7, 2.0], "600 K": [1.9, 1.9, 1.9, 2.1], "900 K": [2.1, 2.1, 2.1, 2.3]}, "highest_power_factor_over_relaxation_time_1e10_W_per_m_K2_s": {"300 K": 6.2, "600 K": 17, "900 K": 30}, "doping_at_that_power_factor_per_cm3": {"300 K": 2e+20, "600 K": 7e+20, "900 K": 1e+21}, "seebeck_coefficient_at_that_power_factor_microvolt_per_K": {"300 K": -128, "600 K": -136, "900 K": -162}, "gap_of_these_bands_eV": 3.93}, "ground_state": {"method": "r²SCAN", "program": "dft", "energy_above_hull_meV_per_atom": 47, "magnetic_order": "none"}, "notes_on_the_results": {"notes": ["The bands are r²SCAN's, corrected by a fit to HSE06's own levels at 43 k-points. Near the edges the fit misses a point that is left out of it by about 4 meV, on average.", "The bands have a gap of 3.93 eV, against a gap of 2.72 eV in r²SCAN with spin–orbit coupling.", "Within 0.3 eV of their bottom, the conduction bands have minima at Γ (one valley).", "The highest power factor is sought among the dopings of 10¹⁷ to 10²¹ per cm³ that give the coefficient the carriers' own sign, and leave the Fermi level within 0.5 eV of the gap. At 900 K it is still rising at one of those limits.", "The remaining notes are on the crystal's structure and ground state.", "The crystal lies 47 meV per atom above another structure of this formula, one from the Materials Project in space group P4_332."]}, "run_times": {"this_property": ["r²SCAN+SOC single point with band energies, 5 runs (13 atoms, 64 k-points): from 7 s (bands at 12 k-points) to 25 s (bands at 106 k-points) on 16 vCPUs (AMD EPYC), summing to 82 s.", "Gaussian-process model of a hybrid's correction to the bands, 3 runs: 1 to 2 s each on 4 vCPUs (Intel Xeon), summing to 5 s.", "HSE06+SOC single point with band energies, 2 runs (13 atoms, 30 k-points, light settings): 50 s (bands at 13 k-points) and 58 s (bands at 18 k-points) on 16 vCPUs (AMD EPYC).", "BoltzTraP2, band interpolation and Boltzmann transport (13 atoms, 11 bands, 255 irreducible k-points): 5 s on 4 vCPUs (Intel Xeon).", "BoltzTraP2, band interpolation and search for valleys (13 atoms, 11 bands, 255 irreducible k-points): 2 s on 4 vCPUs (Intel Xeon).", "Together these used 51 vCPU-minutes."]}}